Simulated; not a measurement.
{"formula": "ScZr4Se8", "space_group": "R-3m", "property": "pair of antisites", "of": {"defect": "Sc and Zr on each other's sites", "charge": 0}, "method": {"name": "r²SCAN supercell, relaxed in a fixed cell", "program": "dft", "known_error": "It wasn't checked against measurement; in our tests larger cells changed it by up to 0.52 eV, and may change it by more where the two atoms aren't neighbours or leave their sites."}, "notes": ["Two nearby atoms of unlike elements, from among Sc and Zr, were exchanged in a supercell of 52 atoms that repeats every 10.8 Å, and all atoms were relaxed in the fixed cell.", "An element's sites are numbered in the order in which the structure lists them."], "structure": {"cell": {"a": 7.531, "c": 19.188}, "sites": [["Sc", "3a", 0, 0, 0], ["Zr", "3b", 0, 0, 0.5], ["Zr", "9d", 0.5, 0, 0.5], ["Se", "6c", 0, 0, 0.2485], ["Se", "18h", 0.1648, 0.8352, 0.5856]], "relaxed_in": "r²SCAN", "starting_structure": "a calculated one from the Alexandria database"}, "values": {"energy_to_exchange_two_nearby_atoms_eV": -0.15}, "ground_state": {"method": "r²SCAN", "program": "dft", "energy_above_hull_meV_per_atom": 2, "magnetic_order": "none"}, "notes_on_the_results": {"notes": ["The cheapest pair is Sc–Zr2 (3.87 Å), whose exchange takes −0.15 eV. Since that is below zero, the crystal is lower with some atoms exchanged than in this order.", "The mean distance to the atoms that were nearest to each site goes from 2.69 to 2.72 Å with Zr on Sc's site (6 Se, which end at 2.60 to 2.84 Å) and from 2.72 to 2.69 Å with Sc on Zr2's site (6 Se).", "The swap is set against the supercell relaxed without it, which lies 0.11 eV under the undistorted crystal. A learned potential (PET-OMat) gave DFT its first guesses, and found no other low minimum by pushing the atoms around this pair, leaving aside any in which it goes back. Also relaxed: Sc–Zr1 (5.40 Å), 0.21 eV higher."]}, "run_times": {"this_property": ["The learned potential PET-OMat, relaxations of a supercell with an antisite pair (52 atoms, 2 defect positions): 25 s on 16 vCPUs (AMD EPYC).", "r²SCAN relaxation in a fixed cell, 3 runs (52 atoms, 3×3×3 k-mesh): from 44 s (4 steps) to 88 s (7 steps) on 16 vCPUs (AMD EPYC), summing to 3.6 min.", "r²SCAN single point, 8 runs: from 12 s (13 atoms, 448 k-points) to 2.8 min (52 atoms, 112 k-points) on 16 vCPUs (AMD EPYC), summing to 12 min.", "r²SCAN single point (13 atoms, 108 k-points): 11 s on 4 vCPUs (AMD EPYC).", "Together these used 4.3 vCPU-hours.", "Its runs, timed or not, include those on the perfect crystal."]}}